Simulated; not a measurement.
{"formula": "Sc6AgGa3", "space_group": "P2_1/m", "property": "orbital make-up of the electronic states", "method": {"name": "r²SCAN, with Löwdin's projections of the states", "program": "our DFT code", "known_error": "In our tests on 61 crystals, our DFT code and VASP agreed within 0.05 eV on a centre and 1 point on a share nine times in ten, but another choice of orbitals often changes a share by 10 to 60% of itself, and typically moves a centre by 0.1 eV, or by 0.3 for an early metal's d and 0.7 for a metal's p."}, "notes": ["Our DFT code projects the states on free atoms' orbitals, made orthogonal by Löwdin's method, and our own script averages over energy, so counts and shares are approximate.", "A shell's centre is the mean energy of the middle 80% of its filled states, over all its element's atoms, and its marks are the means around their 10% and 90% points. Its count includes its share of the bonds, so a formally empty shell has one too.", "Energies are from the Fermi level, and states are counted down to −12 eV, or −17 for Sc 3d, Ga 4s and Ga 4p. A shell may have gaps between its marks, so its centre is a mean and needn't be a level. Weight in a distant band can pull a mark far out, and the centre too.", "Densities of states are of both spins, and are converged to about 5%, except beside narrow peaks and in dips. Those at the Fermi level are averaged over about 0.1 eV, so beside a steep edge they take in its tail.", "The rest of the states lies in shells that aren't named, such as most elements' outer s, or in no orbital, as between the atoms. Most metals' empty p shells aren't projected on, so their neighbours' counts and shares take in part of that weight.", "The d shell of Sc is wide enough to take in part of the neighbours' states, so its weight in the filled states and at the Fermi level can be too high."], "caution": "The crystal's structure or ground state is in some doubt; see the notes after the results.", "structure": {"cell": {"a": 8.441, "b": 4.785, "c": 10.473, "beta": 108.2}, "sites": [["Sc", "2e", 0.0394, 0.25, 0.4116], ["Sc", "2e", 0.2469, 0.25, 0.9961], ["Sc", "2e", 0.3653, 0.25, 0.33], ["Sc", "2e", 0.3969, 0.25, 0.6198], ["Sc", "2e", 0.6653, 0.25, 0.1992], ["Sc", "2e", 0.8487, 0.25, 0.825], ["Ag", "2e", 0.5521, 0.25, 0.8943], ["Ga", "2e", 0.1247, 0.25, 0.7109], ["Ga", "2e", 0.7187, 0.25, 0.5299], ["Ga", "2e", 0.9711, 0.25, 0.1185]], "relaxed_in": "r²SCAN", "starting_structure": "a calculated one from the Alexandria database"}, "values": {"filled_shells": {"Sc 3d": {"electrons_per_atom": 1.9, "centre_eV": -1.45, "lower_mark_eV": -4.7, "upper_mark_eV": -0.2}, "Ag 4d": {"electrons_per_atom": 9.7, "centre_eV": -5.33, "lower_mark_eV": -5.5, "upper_mark_eV": -4.9}, "Ga 4s": {"electrons_per_atom": 1.3, "centre_eV": -6.48, "lower_mark_eV": -8.0, "upper_mark_eV": -3.6}, "Ga 4p": {"electrons_per_atom": 2.6, "centre_eV": -2.18, "lower_mark_eV": -5.0, "upper_mark_eV": -0.7}}, "states_at_the_fermi_level_per_eV_per_atom": 0.7, "mean_states_per_eV_per_atom_in_ranges_from_the_fermi_level": {"−1.5 to 0 eV": 0.69, "−0.3 to 0 eV": 0.77, "0 to 0.3 eV": 0.82, "0 to 1.5 eV": 0.99}, "shares_at_the_fermi_level_percent": {"Sc 3d": 79, "Ga 4p": 11, "Ag 4d": 1, "Ga 4s": 1, "the rest": 8}, "states_at_the_fermi_level_per_eV_per_atom_of_its_element": {"Sc 3d": 0.92, "Ag 4d": 0.088, "Ga 4s": 0.017, "Ga 4p": 0.25}}, "ground_state": {"method": "r²SCAN", "program": "our DFT code", "energy_above_hull_meV_per_atom": 91, "magnetic_order": "ferromagnetic", "kind_of_order_is_decided_in_this_method": false}, "notes_on_the_results": {"notes": ["Within 1.5 eV of the Fermi level the density of states, per eV and atom and averaged over about 0.1 eV, is highest (1.17) at the upper end of that range. Within 1.5 eV of the Fermi level it is lowest (0.59) at −0.85 eV.", "The remaining notes are on the crystal's structure and ground state.", "The magnetic order is undecided, since the lowest states are too close to rank with confidence. DFT often gives a metal weak moments that the real one lacks, so this one's may not be real."]}, "run_times": {"this_property": ["Our DFT code, r²SCAN single point with density of states (20 atoms, 160 k-points, 784-point k-mesh for the density of states, spin-polarised): 6.0 min on 16 vCPUs (Intel Xeon)."]}}